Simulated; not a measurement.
{"material": "Ni(111) on ZrSiO₄(100) (zircon structure)", "family": "metal films on oxides and halides", "design": {"metal": "Ni(111)", "substrate": "ZrSiO4(100)"}, "interface": "Ni(111) on ZrSiO₄(100) (zircon structure)", "metal_structure": "fcc", "model": "A clean film on a clean face, at 0 K. It is strained to a common cell with at least six of its atoms to a layer, and never to a smaller one or a multiple of that, even where the two lattices match, so it usually meets the face at many different sites. The work of adhesion is the work to part them, or twice the metal's surface energy if that is less. The contact angle follows from it by the Young–Dupré equation.", "method": "r²SCAN+rVV10 with PAW at 450 eV, in the DFT code. The learned potential PET-MAD searched for the face's reconstruction and the film's placing, and DFT relaxed the lowest that it found, with the ceramic's lower half held and the film's outer layers rigid. There is no dipole correction. Each material's crystal and surface energy, and an insulator's band edges, were calculated once beforehand, and aren't among this design's timed runs.", "check_against_measurements": {"summary": "The work of adhesion was compared with published wetting, mostly read at second hand (Harding 1970, Ogino 1973, Li 1992, Gladkikh 2015, and others). Nearly all is of liquid drops, whose works were divided by 0.78, the median ratio of the liquids' measured tensions to the calculated surface energies. On 46 pairs, changes were 0.73 J/m² off, against 0.84 for predicting none, but changes of substrate alone were no better than predicting none, and Fe, Co and Ni on silica came out about 1 J/m² too low. So the least change is supported only for a change of metal. A single contact angle, fitted to all pairs, does better, at 0.60. Pairs that reacted in the laboratory were left out, though some are allowed here, such as Ti on MgO. The angle was not scored, and the height and the barrier are unchecked. Three pairs that were found later, on Y₂O₃ and BaTiO₃, were missed by 0.4 to 0.6 J/m², and leave those figures nearly as they are. Only 16 of the listed crystals were compared, so the rest are unchecked, as are films of Sb, Bi and compounds.", "properties": {"work of adhesion": {"bar": "missed, with an error in a change of 0.73 J/m² where at most 0.45 was allowed, and 73% of signs right where 80% were needed", "least_change_taken_as_resolved": "0.8 J/m²"}}, "failed": {"a work of adhesion's change between two substrates": "an error in a change of 0.68 J/m², against a bar of 0.45 and 0.60 for predicting no change"}}, "warnings": ["The pair was screened for reactions by a potential with no spin, which can miss this metal's."], "work_of_adhesion_J_per_m2": 1.09, "work_to_part_J_per_m2": 1.09, "work_to_part_before_sides_relax_J_per_m2": 1.47, "work_to_part_by_PET_MAD_J_per_m2": 0.8, "given_back_as_sides_relax_J_per_m2": {"film": 0.04, "ceramic": 0.34}, "contact_angle_degrees": 124, "metal_surface_energy_J_per_m2": 2.47, "ceramic_surface_energy_mean_of_both_faces_J_per_m2": 1.28, "first_layer_above_highest_ceramic_atom_angstrom": 1.75, "first_layer_to_nearest_ceramic_atom": {"Ni–O": {"least_angstrom": 1.88, "mean_angstrom": 2.54, "film_atoms": 15, "film_atoms_near_the_least": 7, "near_means_within_angstrom": 0.35}, "Ni–Zr": {"least_angstrom": 2.98, "mean_angstrom": 3.49, "film_atoms": 15, "film_atoms_near_the_least": 6, "near_means_within_angstrom": 0.35}, "Ni–Si": {"least_angstrom": 2.99, "mean_angstrom": 3.5, "film_atoms": 15, "film_atoms_near_the_least": 7, "near_means_within_angstrom": 0.35}}, "in_the_top_angstrom_of_a_cell_of_the_bare_face": "2 O", "area_angstrom2": 79.1, "film_principal_strains": [0.0376, -0.0237], "angle_as_laid_between_film_shortest_in_plane_bond_and_face_shortest_repeat_degrees": 0.0, "k_mesh": [3, 3, 1], "electron_barrier_with_HSE06_edges_eV": 2.19, "ceramic_HSE06_gap_on_its_mesh_eV": 6.51, "barrier_range_over_the_middle_atoms_eV": 0.38, "barrier_definition": "The bulk's HSE06 conduction edge, lined up on the electrostatic potential at the slab's middle atoms, less the slab's r²SCAN+rVV10 Fermi level. The range is the span of those atoms' line-ups. That span is between single sites of a thin, relaxed slab, and isn't the mean's error. In 173 test designs the innermost atoms alone moved the mean by at most about 0.25 eV.", "bulk_HSE06_and_r2SCAN_edges_seconds_on_16_CPUs": 24, "structure_relaxed_by_PET_MAD": {"cell_angstrom": [[5.982, 6.607, 0.0], [-5.982, 6.607, 0.0], [0.0, 0.0, 27.661]], "elements": ["O", "O", "O", "O", "Zr", "Zr", "Si", "Si", "O", "O", "O", "O", "Zr", "Zr", "Si", "Si", "O", "O", "O", "O", "O", "O", "O", "O", "O", "O", "O", "O", "Zr", "Zr", "Si", "Si", "O", "O", "O", "O", "Zr", "Zr", "Si", "Si", "O", "O", "O", "O", "O", "O", "O", "O", "O", "O", "O", "O", "Zr", "Zr", "Si", "Si", "O", "O", "O", "O", "Zr", "Zr", "Si", "Si", "O", "O", "O", "O", "O", "O", "O", "O", "Ni", "Ni", "Ni", "Ni", "Ni", "Ni", "Ni", "Ni", "Ni", "Ni", "Ni", "Ni", "Ni", "Ni", "Ni", "Ni", "Ni", "Ni", "Ni", "Ni", "Ni", "Ni", "Ni", "Ni", "Ni", "Ni", "Ni", "Ni", "Ni", "Ni", "Ni", "Ni", "Ni", "Ni", "Ni", "Ni", "Ni", "Ni", "Ni", "Ni", "Ni", "Ni", "Ni", "Ni", "Ni", "Ni", "Ni", "Ni", "Ni", "Ni", "Ni", "Ni", "Ni", "Ni", "Ni", "Ni", "Ni", "Ni", "Ni", "Ni"], "positions_angstrom": [[-3.484, 8.258, 5.501], [2.499, 8.258, 5.501], [3.483, 4.954, 5.5], [-2.5, 4.954, 5.5], [-0.82, 11.561, 6.722], [-0.82, 4.954, 6.722], [-2.278, 8.258, 6.563], [3.704, 8.258, 6.563], [-1.14, 9.449, 6.546], [-1.14, 2.841, 6.546], [-1.139, 7.068, 6.547], [4.843, 7.068, 6.547], [0.819, 1.65, 6.723], [0.819, 8.258, 6.723], [2.278, 4.953, 6.563], [-3.704, 4.953, 6.563], [1.141, 6.144, 6.547], [-4.842, 6.144, 6.547], [1.14, 3.763, 6.546], [1.14, 10.371, 6.546], [-3.259, 8.258, 7.91], [2.723, 8.258, 7.91], [3.261, 4.954, 7.909], [-2.722, 4.954, 7.909], [-0.337, 11.562, 8.768], [-0.337, 4.955, 8.768], [0.336, 1.653, 8.768], [0.336, 8.26, 8.768], [-3.739, 8.259, 9.986], [2.243, 8.259, 9.986], [0.748, 4.956, 9.986], [0.748, 11.563, 9.986], [1.818, 6.174, 9.986], [-4.164, 6.174, 9.986], [1.818, 3.737, 9.986], [1.818, 10.345, 9.986], [3.739, 4.956, 9.986], [-2.244, 4.956, 9.986], [-0.748, 8.259, 9.986], [-0.748, 1.652, 9.986], [-1.819, 9.478, 9.986], [-1.819, 2.87, 9.986], [-1.819, 7.041, 9.986], [4.164, 7.041, 9.986], [-0.312, 11.562, 11.231], [-0.313, 4.956, 11.23], [0.319, 1.653, 11.224], [0.307, 8.262, 11.23], [-3.322, 8.258, 12.106], [2.673, 8.259, 12.041], [3.322, 4.957, 12.107], [-2.661, 4.956, 12.107], [-0.738, 11.562, 13.309], [-0.735, 4.956, 13.307], [-2.245, 8.256, 13.32], [3.747, 8.258, 13.25], [-1.173, 9.478, 13.317], [-1.16, 2.865, 13.278], [-1.166, 7.043, 13.312], [4.825, 7.046, 13.276], [0.746, 1.649, 13.299], [0.749, 8.26, 13.302], [2.249, 4.962, 13.32], [-3.73, 4.951, 13.324], [1.162, 6.165, 13.309], [-4.809, 6.167, 13.329], [1.174, 3.741, 13.328], [1.165, 10.354, 13.317], [-3.323, 8.244, 14.538], [2.614, 8.256, 14.397], [3.332, 4.966, 14.542], [-2.636, 4.966, 14.54], [-0.88, 14.881, 16.203], [-2.096, 12.657, 16.18], [2.69, 17.132, 16.243], [1.455, 14.905, 16.136], [-2.12, 17.077, 16.183], [-3.322, 14.868, 16.243], [-4.561, 12.698, 16.263], [0.271, 17.114, 16.184], [-3.311, 19.216, 16.243], [-4.555, 17.05, 16.273], [-5.737, 14.876, 16.211], [-0.886, 19.298, 16.245], [0.28, 12.656, 16.17], [-6.86, 17.08, 16.25], [-2.114, 21.497, 16.234], [0.288, 15.661, 18.155], [-0.931, 13.466, 18.144], [-2.113, 11.276, 18.213], [2.657, 15.7, 18.185], [-0.92, 17.867, 18.181], [-2.109, 15.688, 18.162], [-3.311, 13.475, 18.197], [1.464, 17.876, 18.199], [-2.125, 20.081, 18.204], [-3.317, 17.865, 18.214], [-4.516, 15.658, 18.206], [0.269, 20.08, 18.21], [-4.504, 20.084, 18.154], [-5.708, 17.889, 18.201], [-6.921, 15.663, 18.19], [1.469, 16.47, 20.159], [0.273, 14.267, 20.159], [-0.924, 12.065, 20.159], [-2.12, 9.862, 20.159], [0.273, 18.672, 20.159], [-0.924, 16.47, 20.159], [-2.12, 14.267, 20.159], [-3.317, 12.065, 20.159], [-0.924, 20.874, 20.159], [-2.12, 18.672, 20.159], [-3.317, 16.47, 20.159], [-4.513, 14.267, 20.159], [-3.317, 20.874, 20.159], [-4.513, 18.672, 20.159], [-5.71, 16.47, 20.159], [-0.924, 15.001, 22.16], [-2.12, 12.799, 22.16], [2.666, 17.204, 22.16], [1.469, 15.001, 22.16], [-2.12, 17.204, 22.16], [-3.317, 15.001, 22.16], [-4.513, 12.799, 22.16], [0.273, 17.204, 22.16], [-3.317, 19.406, 22.16], [-4.513, 17.204, 22.16], [-5.71, 15.001, 22.16], [-0.924, 19.406, 22.16], [0.273, 12.799, 22.16], [-6.906, 17.204, 22.16], [-2.12, 21.609, 22.16]]}, "structure_relaxed_by_DFT": {"cell_angstrom": [[5.982, 6.607, 0.0], [-5.982, 6.607, 0.0], [0.0, 0.0, 27.661]], "elements": ["O", "O", "O", "O", "Zr", "Zr", "Si", "Si", "O", "O", "O", "O", "Zr", "Zr", "Si", "Si", "O", "O", "O", "O", "O", "O", "O", "O", "O", "O", "O", "O", "Zr", "Zr", "Si", "Si", "O", "O", "O", "O", "Zr", "Zr", "Si", "Si", "O", "O", "O", "O", "O", "O", "O", "O", "O", "O", "O", "O", "Zr", "Zr", "Si", "Si", "O", "O", "O", "O", "Zr", "Zr", "Si", "Si", "O", "O", "O", "O", "O", "O", "O", "O", "Ni", "Ni", "Ni", "Ni", "Ni", "Ni", "Ni", "Ni", "Ni", "Ni", "Ni", "Ni", "Ni", "Ni", "Ni", "Ni", "Ni", "Ni", "Ni", "Ni", "Ni", "Ni", "Ni", "Ni", "Ni", "Ni", "Ni", "Ni", "Ni", "Ni", "Ni", "Ni", "Ni", "Ni", "Ni", "Ni", "Ni", "Ni", "Ni", "Ni", "Ni", "Ni", "Ni", "Ni", "Ni", "Ni", "Ni", "Ni", "Ni", "Ni", "Ni", "Ni", "Ni", "Ni", "Ni", "Ni", "Ni", "Ni", "Ni", "Ni"], "positions_angstrom": [[-3.484, 8.258, 5.501], [2.499, 8.258, 5.501], [3.483, 4.954, 5.5], [-2.5, 4.954, 5.5], [-0.82, 11.561, 6.722], [-0.82, 4.954, 6.722], [-2.278, 8.258, 6.563], [3.704, 8.258, 6.563], [-1.14, 9.449, 6.546], [-1.14, 2.841, 6.546], [-1.139, 7.068, 6.547], [4.843, 7.068, 6.547], [0.819, 1.65, 6.723], [0.819, 8.258, 6.723], [2.278, 4.953, 6.563], [-3.704, 4.953, 6.563], [1.141, 6.144, 6.547], [-4.842, 6.144, 6.547], [1.14, 3.763, 6.546], [1.14, 10.371, 6.546], [-3.259, 8.258, 7.91], [2.723, 8.258, 7.91], [3.261, 4.954, 7.909], [-2.722, 4.954, 7.909], [-0.337, 11.562, 8.768], [-0.337, 4.955, 8.768], [0.336, 1.653, 8.768], [0.336, 8.26, 8.768], [-3.739, 8.259, 9.986], [2.243, 8.259, 9.986], [0.748, 4.956, 9.986], [0.748, 11.563, 9.986], [1.818, 6.174, 9.986], [-4.164, 6.174, 9.986], [1.818, 3.737, 9.986], [1.818, 10.345, 9.986], [3.739, 4.956, 9.986], [-2.244, 4.956, 9.986], [-0.748, 8.259, 9.986], [-0.748, 1.652, 9.986], [-1.819, 9.478, 9.986], [-1.819, 2.87, 9.986], [-1.819, 7.041, 9.986], [4.164, 7.041, 9.986], [-0.322, 11.561, 11.211], [-0.323, 4.957, 11.21], [0.328, 1.652, 11.204], [0.318, 8.261, 11.21], [-3.323, 8.261, 12.07], [2.674, 8.262, 12.019], [3.316, 4.961, 12.077], [-2.669, 4.952, 12.077], [-0.754, 11.564, 13.303], [-0.752, 4.959, 13.3], [-2.248, 8.258, 13.287], [3.744, 8.261, 13.234], [-1.18, 9.482, 13.278], [-1.16, 2.869, 13.247], [-1.174, 7.041, 13.272], [4.823, 7.046, 13.246], [0.754, 1.653, 13.288], [0.752, 8.261, 13.308], [2.242, 4.962, 13.292], [-3.739, 4.956, 13.296], [1.155, 6.167, 13.289], [-4.817, 6.172, 13.29], [1.171, 3.741, 13.288], [1.158, 10.356, 13.3], [-3.339, 8.242, 14.494], [2.61, 8.259, 14.378], [3.335, 4.967, 14.507], [-2.637, 4.97, 14.504], [-0.865, 14.894, 16.27], [-2.094, 12.673, 16.218], [2.698, 17.153, 16.264], [1.485, 14.921, 16.172], [-2.109, 17.106, 16.22], [-3.302, 14.891, 16.261], [-4.539, 12.714, 16.318], [0.274, 17.117, 16.238], [-3.292, 19.231, 16.268], [-4.538, 17.068, 16.32], [-5.719, 14.886, 16.259], [-0.866, 19.31, 16.292], [0.284, 12.664, 16.24], [-6.843, 17.08, 16.298], [-2.099, 21.514, 16.269], [0.305, 15.67, 18.21], [-0.915, 13.471, 18.214], [-2.098, 11.273, 18.26], [2.676, 15.692, 18.228], [-0.906, 17.874, 18.239], [-2.093, 15.682, 18.209], [-3.295, 13.472, 18.24], [1.484, 17.872, 18.247], [-2.108, 20.082, 18.247], [-3.301, 17.863, 18.261], [-4.498, 15.664, 18.253], [0.286, 20.087, 18.268], [-4.492, 20.082, 18.2], [-5.696, 17.891, 18.258], [-6.904, 15.671, 18.237], [1.484, 16.46, 20.227], [0.287, 14.258, 20.227], [-0.91, 12.055, 20.227], [-2.106, 9.853, 20.227], [0.287, 18.663, 20.227], [-0.91, 16.46, 20.227], [-2.106, 14.258, 20.227], [-3.302, 12.055, 20.227], [-0.91, 20.865, 20.227], [-2.106, 18.663, 20.227], [-3.302, 16.46, 20.227], [-4.499, 14.258, 20.227], [-3.302, 20.865, 20.227], [-4.499, 18.663, 20.227], [-5.696, 16.46, 20.227], [-0.91, 14.992, 22.228], [-2.106, 12.789, 22.228], [2.68, 17.194, 22.228], [1.484, 14.992, 22.228], [-2.106, 17.194, 22.228], [-3.302, 14.992, 22.228], [-4.499, 12.789, 22.228], [0.287, 17.194, 22.228], [-3.302, 19.397, 22.228], [-4.499, 17.194, 22.228], [-5.696, 14.992, 22.228], [-0.91, 19.397, 22.228], [0.287, 12.789, 22.228], [-6.892, 17.194, 22.228], [-2.106, 21.599, 22.228]]}, "run_times": ["search of a film's placings with PET-MAD (132 atoms): 72 s on 16 vCPUs (AMD EPYC).", "r²SCAN+rVV10 relaxation of a slab (132 atoms): 527 s on 60 vCPUs (Intel Xeon).", "r²SCAN+rVV10 relaxation of a slab, 4 runs (60 to 72 atoms): 52 to 302 s each on 16 vCPUs (AMD EPYC).", "r²SCAN+rVV10 levels of a slab (132 atoms): 179 s on 60 vCPUs (Intel Xeon)."]}